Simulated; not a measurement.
{"formula": "NaAg4F5", "space_group": "I4/m", "property": "Bader charges", "method": {"name": "r²SCAN, with Bader's analysis of the density", "program": "our DFT code", "known_error": "In our tests on over 100 crystals, our DFT code's and VASP's mean charges of an element differed by 0.01 e in the median, and by about 0.3 e at most, in perchlorates, where our DFT code's match a calculation with all the electrons."}, "notes": ["Sites are numbered by element in the order of the structure's list, and are given only where an element's atoms differ by 0.05 e or more.", "A Bader charge is not an oxidation state: in a salt it's usually smaller, and in an alloy it also counts how the atoms share the space.", "Our own script averages the atoms' charges, and gives any maximum of the density on a bond between two like atoms of a non-metal or metalloid to those atoms.", "The remaining notes are on the crystal's structure and ground state.", "r²SCAN puts Cu's and Ag's filled d levels too high, so such a compound's gap is typically 1 to 2 eV too narrow, and can close."], "values": {"mean_charges_e": {"Na": 0.9, "Ag": 0.72, "F": -0.76}, "charges_of_unlike_sites_e": {"F1": -0.8, "F2": -0.74}, "mean_basin_volumes_Å3": {"Na": 7.6, "Ag": 16.8, "F": 12.5}}, "structure": {"cell": {"a": 7.597, "c": 4.75}, "sites": [["Na", "2a", 0, 0, 0], ["Ag", "8h", 0.1784, 0.4427, 0], ["F", "2b", 0, 0, 0.5], ["F", "8h", 0.1434, 0.7448, 0]], "relaxed_in": "r²SCAN", "starting_structure": "a calculated one from the Alexandria database"}, "ground_state": {"method": "r²SCAN", "program": "our DFT code", "energy_above_hull_meV_per_atom": 7, "magnetic_order": "none"}, "run_times": {"this_property": ["Our DFT code, r²SCAN single point with Bader charges (10 atoms, 320 k-points): 20 s on 4 vCPUs (Intel Xeon)."]}}